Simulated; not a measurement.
{"formula": "Ba2YCu3O7", "space_group": "Pmmm", "property": "sound speeds, the Debye temperature, and rough estimates of the thermal conductivity", "method": {"name": "Christoffel's equation for sound, starting from the crystal as relaxed in SCAN", "program": "VASP 6.6.1", "in_general": "The elastic constants, from strained cells in the ground state's own method, give the speeds and the Debye temperature. Cahill's model gives the conductivity of a glass, and Slack's formula a rough one for the crystal, with no scattering calculated and the anharmonicity guessed from Poisson's ratio. In our test on 51 measured crystals, with r²SCAN's elastic constants, Slack's was typically off by a factor of 2.6, either way. The ground state's own program gives the stresses. Our own scripts fit the elastic constants to them, and apply the published formulas.", "caveats": ["The ground state's runs didn't search the filling of the open d or f shell, so a state of lower energy, perhaps with a gap, may have been missed."]}, "structure": {"cell": {"a": 3.82, "b": 3.86, "c": 11.616}, "sites": [["Ba", "2q", 0, 0, 0.3175], ["Y", "1a", 0, 0, 0], ["Cu", "1h", 0.5, 0.5, 0.5], ["Cu", "2t", 0.5, 0.5, 0.1458], ["O", "1d", 0.5, 0, 0.5], ["O", "2r", 0, 0.5, 0.1226], ["O", "2s", 0.5, 0, 0.1225], ["O", "2t", 0.5, 0.5, 0.3413]], "relaxed_in": "SCAN", "starting_structure": "a measured one from the Crystallography Open Database"}, "values": {"longitudinal_sound_speed_of_a_polycrystal_in_km/s": null, "shear_sound_speed_of_a_polycrystal_in_km/s": null, "Debye_mean_of_the_sound_speeds_in_km/s": null, "highest_sound_speed_in_any_direction_in_km/s": null, "lowest_sound_speed_in_any_direction_in_km/s": null, "acoustic_impedance_of_a_polycrystal_in_MRayl": null, "Debye_temperature_from_the_elastic_constants_in_K": null, "least_lattice_thermal_conductivity_at_300_K_by_Cahill's_model_in_W/(m_K)": null, "lattice_thermal_conductivity_at_300_K_by_Slack's_formula_in_W/(m_K)": null}, "notes_on_the_results": {"notes": ["Sound, from the elastic constants by VASP's SCAN: not settled, since a strained cell's calculation failed."]}, "run_times": {"this_calculation": ["The learned potential PET-OMat, finite-difference Hessian to precondition DFT's relaxation, 3 runs (26 atoms): 10 to 11 s each on 4 vCPUs (Intel Xeon), summing to 32 s.", "VASP, SCAN relaxation in a fixed cell for the elastic constants, unfinished (26 atoms, 10×10×10 k-mesh, spin-polarised): 5.0 h on 32 vCPUs (AMD EPYC).", "Together these used 160 vCPU-hours."]}}